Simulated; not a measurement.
{"formula": "HfNiCu", "space_group": "I4mm", "property": "Bader charges", "method": {"name": "r²SCAN, with Bader's analysis of the density", "program": "our DFT code", "known_error": "In our tests on over 100 crystals, our DFT code's and VASP's mean charges of an element differed by 0.01 e in the median, and by about 0.3 e at most, in perchlorates, where our DFT code's match a calculation with all the electrons."}, "notes": ["A Bader charge is not an oxidation state: in a salt it's usually smaller, and in an alloy it also counts how the atoms share the space.", "Our own script averages the atoms' charges, and gives any maximum of the density on a bond between two like atoms of a non-metal or metalloid to those atoms.", "Electrons between the atoms, as in an electride, count as an atom's unless the density has a maximum there.", "The values leave out spin–orbit coupling."], "values": {"mean_charges_e": {"Hf": 1.53, "Ni": -0.88, "Cu": -0.66}, "mean_basin_volumes_Å3": {"Hf": 13.2, "Ni": 15.1, "Cu": 14.7}}, "structure": {"cell": {"a": 3.259, "c": 8.112}, "sites": [["Hf", "2a", 0, 0, 0], ["Ni", "2a", 0, 0, 0.3381], ["Cu", "2a", 0, 0, 0.676]], "relaxed_in": "r²SCAN", "starting_structure": "a calculated one from the Alexandria database"}, "ground_state": {"method": "r²SCAN", "program": "our DFT code", "energy_above_hull_meV_per_atom": 45, "magnetic_order": "none"}, "notes_on_the_results": {"notes": ["The remaining notes are on the crystal's structure and ground state.", "The crystal lies 45 meV per atom above another structure of this formula, one built by analogy with a form of ScNiCu, in space group Cmcm."]}, "run_times": {"this_property": ["Our DFT code, r²SCAN single point with Bader charges (3 atoms, 4,800 k-points): 49 s on 4 vCPUs (Intel Xeon)."]}}